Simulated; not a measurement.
{"formula": "C9H6Br3N", "space_group": "P-1", "property": "band gap", "method": {"name": "HSE06, without phonons or spin–orbit coupling, but for the values that name the coupling", "program": "dft", "known_error": ""}, "notes": ["HSE06's band edges were sought on its k-mesh, at points where the ground state's bands lie at or near their edges, and where its own levels pointed to a narrower gap. So a place that symmetry doesn't fix is usually taken from those bands, and is only rough.", "Coordinates of k are in the reciprocal axes of the conventional cell."], "values": {"band_gap_eV": 3.81, "gap_type": "indirect", "valence_top_at": "zone-boundary point k = (0.5, 0.5, 0.5)", "conduction_bottom_at": "zone-boundary point k = (0.5, 0.5, 0)", "least_direct_gap_eV": 3.91, "least_direct_gap_at": "near k = (0.44, 0.5, 0.32)", "band_gap_with_spin_orbit_eV": 3.81}, "structure": {"cell": {"a": 7.506, "b": 7.974, "c": 9.621, "alpha": 67.79, "beta": 66.43, "gamma": 73.61}, "sites": [["C", "2i", 0.1298, 0.3469, 0.1271], ["C", "2i", 0.1648, 0.2017, 0.4597], ["C", "2i", 0.1959, 0.1083, 0.604], ["C", "2i", 0.2134, 0.1022, 0.3549], ["C", "2i", 0.2676, 0.0161, 0.1445], ["C", "2i", 0.2719, 0.9201, 0.6431], ["C", "2i", 0.2921, 0.9128, 0.3912], ["C", "2i", 0.3205, 0.8212, 0.5381], ["C", "2i", 0.3241, 0.8633, 0.2548], ["H", "2i", -0.0255, 0.3843, 0.1911], ["H", "2i", 0.1059, 0.3464, 0.4308], ["H", "2i", 0.1471, 0.3572, 0.0066], ["H", "2i", 0.215, 0.4412, 0.1217], ["H", "2i", 0.269, 0.0328, 0.0275], ["H", "2i", 0.381, 0.6768, 0.5689], ["N", "2i", 0.2002, 0.1609, 0.2057], ["Br", "2i", 0.1348, 0.2454, 0.7447], ["Br", "2i", 0.31, 0.7953, 0.8432], ["Br", "2i", 0.4211, 0.6287, 0.23]], "relaxed_in": "r²SCAN+rVV10", "starting_structure": "a measured one from the Crystallography Open Database"}, "ground_state": {"method": "r²SCAN+rVV10", "program": "dft", "energy_above_hull_meV_per_atom": 279, "band_gap_eV": 3.09, "magnetic_order": "none"}, "notes_on_the_results": {"notes": ["Spin–orbit coupling doesn't change the gap in r²SCAN on this structure, and so is taken not to change HSE06's."]}, "run_times": {"this_property": ["HSE06 single point with band energies (38 atoms, 12 k-points, bands at 7 k-points): 30 s on 16 vCPUs (Intel Xeon).", "r²SCAN single point, 2 runs (38 atoms): 8 s (3×3×3 k-mesh) and 31 s (100 k-points) on 16 vCPUs (Intel Xeon).", "r²SCAN single point with band energies, 2 runs (38 atoms, 3×3×3 k-mesh): 14 s (bands at 45 k-points) and 28 s (bands at 106 k-points) on 16 vCPUs (Intel Xeon).", "r²SCAN+SOC single point with band energies (38 atoms, 3×3×3 k-mesh, with a search for the band edges over many further k-points): 34 s on 16 vCPUs (Intel Xeon).", "Together these used 39 vCPU-minutes.", "Of these, the runs added for a study of the band edges with spin–orbit coupling (methods run: r²SCAN, r²SCAN+SOC) used 31 vCPU-minutes.", "A calculation may also rest on runs that weren't added for it."]}}